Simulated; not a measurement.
{"subject": "A step of wet etching: the Ge–H bond of Ge(SiH₃)₃–H, attacked in water by water, helped by H₃PO₄, with 3 further water molecules", "context": "The cluster is a free molecule that stands for one site of SiGe, with no lattice to hold it. The etchant is met in hot phosphoric acid. Clusters and etchants are crossed systematically, so this needn't be a workable etch, and one step's rate isn't a film's etch rate.", "cluster_smiles": "[SiH3][Ge:1]([SiH3])([SiH3])[H:2]", "etchant_smiles": "[OH2:3].OP(O)(O)=O", "numbered_atoms": "1 is the centre, 2 leaves it, and 3 or an atom like it attacks. Protons on N, O, S and halogens are free to move, so the names are of the starting forms.", "total_charge": 0, "method": {"search": "A learned potential (OrbMol-v2), with a correction for the solvent that we fitted to DFT, searched at random for the complexes, intermediates and saddles, with protons passing directly or by way of the other molecules. It kept only paths on which the named etchant breaks the named bond, though a water may bind the centre too, and which leave the cluster's other bonds whole. So an attack by another of the molecules, on another bond or on a capping group may be faster. Most of that search ran on a quicker network that we taught to copy the potential, which then refined the lowest. All structures are closed shells, so no path by way of radicals, or of the solid's own electrons and holes, was searched.", "structures_and_vibrations": "B3LYP-D4 in PySCF, in a C-PCM continuum of water with SMD's radii (but at least 2 Å for metals), then converged the lowest candidates, followed each saddle downhill to both its ends by relaxations in short steps, and gave the vibrations, by differences of its forces. Its basis is def2-SVP on H to F, and def2-TZVP on heavier atoms without the main groups' f functions, with diffuse functions on N, chalcogens and halogens. Every structure, vibration and energy here is from DFT or beyond. ", "energies": "Final energies are single points by PySCF, in the def2-TZVPD basis with density fitting, in SMD's continuum of water at 25 °C, with SMD18's radii for Br and I and at least 2 Å for each metal. Elements past Kr have def2's scalar-relativistic core potentials, and there is no other relativity, no spin–orbit coupling and no counterpoise correction. The second continuum is C-PCM, with 1.2 times the van der Waals radii (1.32 Å for H, and at least 2.4 Å for metals) and no surface tensions. The values in a vacuum are on the same structures. There most ions with two or more negative charges don't bind their last electrons, which only the basis holds in. CCSD(T) is a composite estimate of its basis limit in a vacuum, with ωB97M-V's solvation energy added: Hartree–Fock in quadruple zeta, MP2's correlation extrapolated from triple and quadruple zeta (both by PySCF), and Psi4's DLPNO-CCSD(T) less its local MP2 in triple zeta, with its normal cut-offs, but for a tight one on pairs and looser ones on triples. The bases are jun-cc-pV(n+d)Z for H, B to F and Al to Cl, cc-pwCVnZ for the d block, and aug-cc-pwCVnZ less its highest diffuse shell for the heavier p block, with core potentials from Cu on. The d block's outer cores and the heavier p block's d shells are correlated, and other cores are frozen. On 14 small reactions of ours, the local approximation was 0.014 eV (0.6% of their mean size) from canonical CCSD(T) on average, and at most 0.04 eV (3%), and bound every complex a little too weakly.", "charges_and_bond_orders": "Charges, Wiberg's bond orders (both in intrinsic atomic orbitals) and frontier levels are ωB97M-V's in SMD. Atoms are numbered by their lines in that point's own structure, and angles are in degrees.", "free_energies": "A free energy adds to each method's energy the zero-point and thermal terms of a rigid rotor and harmonic oscillator, with Grimme's free-rotor entropy for soft modes, at 1 mol/L. Each state is the lowest arrangement that was found for it, with no symmetry number or entropy of conformers, so values are for one bond. Changes of conformer and of hydrogen bonds, the moves of protons away from an intermediate's centre or within the reactants' and products' complexes, and a metal's uptake of water are all taken to be fast.", "barriers_and_rates": "The barrier is the largest rise in free energy along the path, from the separate reactants, their complex, or any intermediate that is reached before that rise's top. B3LYP-D4, with estimated thermal terms, judges which minima off the path are so reached. But where such a minimum seemed deep enough to raise the barrier, and its way in lay within about 30 kJ/mol of that top, ωB97M-V at 25 °C settles it for all methods. Every method's barrier is along the path that is lowest by ωB97M-V, which needn't be its own lowest. Rates are Eyring's, with no tunnelling or recrossing. The continuum is that of pure water at 25 °C at every temperature, which is a rough stand-in for a hot or concentrated bath, and its own entropy is counted in the energy. Bringing molecules together costs a gas's entropy here, so a barrier from the separate reactants probably grows too fast with temperature, by roughly 15 kJ/mol in 100 K, and these rates give no reliable activation energy."}, "known_errors": "These calculations missed their check against measurements, in every method. On 31 measured rates of molecules in water, ωB97M-V's barriers are 13 kJ/mol (17%) off on average, which is over a hundredfold in rate. It orders 49 of 53 clearly different pairs of molecules' rates rightly, but its differences are about as far off as the measured ones are large. Against 19 etch rates of Si, Ge and their compounds, each taken as one site's barrier, it's 27 kJ/mol (30%) off, and orders only 16 of 21 clear pairs rightly, so it doesn't predict selectivities. Its 22 activation energies are 30 kJ/mol (51%) too low on average. No molecule tested an oxidation, fluoride's attack on Si, or any bond of Si or Ge but Si–O, and nothing tested HfO₂, ZrO₂, a low-k film or any III–V compound but AlN. For bonds of Ge, ωB97M-V rightly makes SiGe slower than Si in TMAH, but with a barrier 40 kJ/mol (46%) too high. That of Ge in H₂O₂ is 57 (83%) too high, which wrongly makes it slower than Si there, though it really etches far faster. Water's own path also runs in such a bath, so a barrier above water's doesn't mean that this etchant slows the step. In our own tests, three new searches in place of the one, with an earlier and less thorough way of following them up, moved 102 barriers by 4 kJ/mol (6%) on average, 13 of them by over 10, and by at most 26. Converging and vibrating the structures again in a triple-zeta basis on every atom moved 21 smaller cases' barriers by 1.2 kJ/mol (1.4%) on average, and by at most 4. The forces leave out the grid's response. Adding it, on a finer grid, moved 34 structures' free energies by 0.3 kJ/mol on average (0.4% of a typical barrier), and by at most 3.", "separate_reactants": {"about": "The zero of every level is the cluster alone at 1 mol/L, and the etchant together with its waters at 1 mol/L, each in the continuum.", "cluster": {"centre": "Ge2", "centre's_charge": -0.13, "centre's_neighbours": [{"atoms": "Ge2–H8", "group": "H, which leaves", "length_ang": 1.547, "bond_order": 0.97, "charge": -0.05}, {"atoms": "Ge2–Si1", "group": "SiH₃", "length_ang": 2.391, "bond_order": 0.99, "charge": 0.45, "angle_from_the_leaving_atom": 108}, {"atoms": "Ge2–Si3", "group": "SiH₃", "length_ang": 2.391, "bond_order": 0.99, "charge": 0.45, "angle_from_the_leaving_atom": 109}, {"atoms": "Ge2–Si4", "group": "SiH₃", "length_ang": 2.391, "bond_order": 0.99, "charge": 0.45, "angle_from_the_leaving_atom": 108}], "highest_filled_eV": -9.609, "lowest_empty_eV": 1.008}, "etchant_with_its_waters": {"molecules": "H₃PO₄ + 4 H₂O", "highest_filled_eV": -11.133}}, "mechanism": "direct: no adduct of the new group was found to lie on the path", "lowest_path_found": [{"point": "the reactants' complex", "molecules": "H₃PO₄ + GeSi₃H₁₀ + 4 H₂O", "free_energy_at_25_C_kJ_per_mol": {"ωB97M-V": 33.1, "PBE0-D3(BJ)": 31.7, "r²SCAN-D4": 34.0, "LC-ωPBE-D3(BJ)": 31.4, "ωB97M-V in C-PCM": 45.0}, "energy_without_thermal_terms_by_ωB97M-V_kJ_per_mol": -27.7, "centre": "Ge2", "centre's_charge": -0.13, "centre's_neighbours": [{"atoms": "Ge2–H5", "group": "H, which leaves", "length_ang": 1.54, "bond_order": 0.96, "charge": -0.06}, {"atoms": "Ge2–Si1", "group": "SiH₃", "length_ang": 2.393, "bond_order": 0.99, "charge": 0.44, "angle_from_the_leaving_atom": 109}, {"atoms": "Ge2–Si3", "group": "SiH₃", "length_ang": 2.39, "bond_order": 0.99, "charge": 0.44, "angle_from_the_leaving_atom": 109}, {"atoms": "Ge2–Si4", "group": "SiH₃", "length_ang": 2.391, "bond_order": 0.99, "charge": 0.45, "angle_from_the_leaving_atom": 108}]}, {"point": "saddle 1", "what": "Between the two ends of its descents, Ge2–O6 forms, Ge2–H5 breaks and H26 moves from O7 to H5.", "unstable_mode_per_cm": "558i", "that_mode_mostly_changes": ["O7–H26"], "free_energy_at_25_C_kJ_per_mol": {"ωB97M-V": 150.2, "PBE0-D3(BJ)": 147.5, "r²SCAN-D4": 140.6, "LC-ωPBE-D3(BJ)": 152.6, "ωB97M-V in C-PCM": 152.9}, "energy_without_thermal_terms_by_ωB97M-V_kJ_per_mol": 98.4, "centre": "Ge2", "centre's_charge": 0.13, "centre's_neighbours": [{"atoms": "Ge2–H5", "group": "H₂, which leaves", "length_ang": 1.884, "bond_order": 0.32, "charge": -0.14}, {"atoms": "Ge2–Si1", "group": "SiH₃", "length_ang": 2.402, "bond_order": 0.97, "charge": 0.47, "angle_from_the_leaving_atom": 85}, {"atoms": "Ge2–Si3", "group": "SiH₃", "length_ang": 2.389, "bond_order": 0.97, "charge": 0.5, "angle_from_the_leaving_atom": 95}, {"atoms": "Ge2–Si4", "group": "SiH₃", "length_ang": 2.393, "bond_order": 0.97, "charge": 0.48, "angle_from_the_leaving_atom": 95}, {"atoms": "Ge2–O6", "group": "OH₂", "length_ang": 2.319, "bond_order": 0.25, "charge": -0.73, "hydrogen_bonds_accepted": 0, "angle_from_the_leaving_atom": 176}], "other_changing_bonds": [{"atoms": "H5–H26", "length_ang": 0.908, "bond_order": 0.53}, {"atoms": "O7–H26", "length_ang": 1.414, "bond_order": 0.26}]}, {"point": "the products' complex", "molecules": "GeSi₃H₁₀O + H₃PO₄ + H₂ + 3 H₂O", "free_energy_at_25_C_kJ_per_mol": {"ωB97M-V": 41.9, "PBE0-D3(BJ)": 42.9, "r²SCAN-D4": 38.8, "LC-ωPBE-D3(BJ)": 42.2, "ωB97M-V in C-PCM": 49.9}, "energy_without_thermal_terms_by_ωB97M-V_kJ_per_mol": 0.1, "centre": "Ge2", "centre's_charge": 0.29, "centre's_neighbours": [{"atoms": "Ge2–H5", "group": "H₂, which leaves", "length_ang": 4.149, "bond_order": 0, "charge": 0.01}, {"atoms": "Ge2–Si1", "group": "SiH₃", "length_ang": 2.401, "bond_order": 0.96, "charge": 0.44}, {"atoms": "Ge2–Si3", "group": "SiH₃", "length_ang": 2.404, "bond_order": 0.97, "charge": 0.44}, {"atoms": "Ge2–Si4", "group": "SiH₃", "length_ang": 2.405, "bond_order": 0.97, "charge": 0.45}, {"atoms": "Ge2–O13", "group": "OH", "length_ang": 1.88, "bond_order": 0.67, "charge": -0.77, "hydrogen_bonds_accepted": 2}], "imaginary_modes_counted_as_real_per_cm": ["32i"]}], "barrier": {"at_25_C_kJ_per_mol": {"ωB97M-V": 150.2, "PBE0-D3(BJ)": 147.5, "r²SCAN-D4": 140.6, "LC-ωPBE-D3(BJ)": 152.6, "ωB97M-V in C-PCM": 152.9}, "range_over_the_methods_kJ_per_mol": 12.3, "that_range_as_percent_of_ωB97M-V's_barrier": 8, "by_ωB97M-V_it_runs": "from the separate reactants to saddle 1", "its_parts_by_ωB97M-V_kJ_per_mol": {"energy_in_a_vacuum": 66.1, "the_continuum": 32.3, "zero_point_energy": -3.2, "thermal_enthalpy": 1.2, "minus_T_times_entropy": 53.9}, "the_same_rise_by_the_structures'_B3LYP-D4_kJ_per_mol": 144.2}, "rates": [{"celsius": 25, "barrier_by_ωB97M-V_kJ_per_mol": 150.2, "log10_of_the_rate_per_second_with_1_mol_per_L_of_etchant": {"ωB97M-V": -13.5, "PBE0-D3(BJ)": -13.1, "r²SCAN-D4": -11.8, "LC-ωPBE-D3(BJ)": -13.9, "ωB97M-V in C-PCM": -14.0}, "log10_of_the_dilute_rate_constant_from_the_separate_reactants_by_ωB97M-V_L_per_mol_s": -13.5}, {"celsius": 80, "barrier_by_ωB97M-V_kJ_per_mol": 160.5, "log10_of_the_rate_per_second_with_1_mol_per_L_of_etchant": {"ωB97M-V": -10.9, "PBE0-D3(BJ)": -10.5, "r²SCAN-D4": -9.5, "LC-ωPBE-D3(BJ)": -11.2, "ωB97M-V in C-PCM": -11.3}}, {"celsius": 160, "barrier_by_ωB97M-V_kJ_per_mol": 175.2, "log10_of_the_rate_per_second_with_1_mol_per_L_of_etchant": {"ωB97M-V": -8.2, "PBE0-D3(BJ)": -7.8, "r²SCAN-D4": -7.0, "LC-ωPBE-D3(BJ)": -8.5, "ωB97M-V in C-PCM": -8.5}}], "net_reaction": {"about": "That bond's reaction with the neutral reagent, between separate molecules in the continuum with no explicit water, each at 1 mol/L but for water, which is pure. Against eight measured equilibria, ωB97M-V's net reactions are 28 kJ/mol (109%) too favourable for the four in which HF replaces a borate's OH, and 6 (47%) off on average for the rest.", "smiles": "O + [SiH3][GeH]([SiH3])[SiH3] >> [H][H] + [OH][Ge]([SiH3])([SiH3])[SiH3]", "free_energy_at_25_C_kJ_per_mol": {"ωB97M-V": 17.2, "PBE0-D3(BJ)": 22.4, "r²SCAN-D4": 12.1, "LC-ωPBE-D3(BJ)": 21.8, "CCSD(T)": 21.6, "ωB97M-V in C-PCM": 13.3}, "energy_without_thermal_terms_by_ωB97M-V_kJ_per_mol": 30.3}, "starts_in_the_search": 11435, "series": ["Ge–H, with H or SiH₃ on the centre, in which what changes is the number of SiH₃ groups on the centre", "Ge–H, with OH or SiH₃ on the centre, in which what changes is the number of SiH₃ groups on the centre", "Ge–H, with F or SiH₃ on the centre, in which what changes is the number of SiH₃ groups on the centre", "Ge–H, with SiH₃ or GeH₃ on the centre, in which what changes is the number of GeH₃ groups on the centre", "M–H with three M′H₃ groups, in which what changes is the elements M and M′", "Ge(SiH₃)₃–H with each etchant"], "structures_ang": {"the separate cluster": ["Si 1.517 1.681 0.146", "Ge -0.335 0.299 -0.470", "Si 0.434 -1.801 -1.315", "Si -1.781 -0.033 1.405", "H 1.044 3.000 0.644", "H 2.298 1.022 1.225", "H 2.415 1.908 -1.017", "H -1.134 1.016 -1.584", "H 1.203 -2.516 -0.263", "H -0.711 -2.656 -1.726", "H 1.320 -1.600 -2.492", "H -2.950 -0.870 1.029", "H -2.279 1.270 1.921", "H -1.041 -0.719 2.496"], "the reactants' complex": ["Si -2.896 2.021 -0.488", "Ge -1.945 -0.059 -1.189", "Si -0.465 0.255 -3.041", "Si -3.682 -1.582 -1.806", "H -1.163 -0.678 -0.015", "O 1.110 -1.573 2.365", "O -0.188 0.716 2.319", "P 0.633 1.966 1.822", "O 0.892 1.799 0.279", "O 2.033 1.934 2.549", "O -0.095 3.219 2.104", "O 3.430 -0.196 1.908", "O 2.372 -0.179 -0.584", "O 1.076 -2.513 -0.250", "H -1.921 3.133 -0.620", "H -4.078 2.336 -1.334", "H -3.342 1.940 0.927", "H -1.259 0.560 -4.261", "H 0.325 -0.978 -3.295", "H 0.472 1.381 -2.801", "H -4.460 -1.030 -2.946", "H -3.115 -2.894 -2.217", "H -4.615 -1.812 -0.671", "H 0.989 -2.104 3.168", "H 2.042 -1.252 2.381", "H 0.285 -0.176 2.335", "H 1.895 -1.053 -0.600", "H 2.626 1.142 2.350", "H 4.379 -0.290 2.081", "H 3.303 -0.219 0.928", "H 1.442 1.015 -0.045", "H 2.764 -0.054 -1.461", "H 0.175 -2.455 -0.604", "H 0.981 -2.321 0.711"], "saddle 1": ["Si -3.803 0.277 1.668", "Ge -1.575 0.257 0.772", "Si -0.334 2.290 0.965", "Si -0.811 -1.866 -0.024", "H -2.406 0.737 -0.850", "O -0.701 -0.414 2.812", "O -1.125 0.872 -2.778", "P 0.387 0.741 -2.661", "O 1.057 1.858 -3.607", "O 0.916 0.819 -1.263", "O 0.855 -0.571 -3.403", "O 2.668 -2.001 -2.179", "O 2.830 -0.391 0.069", "O 1.946 -0.612 2.669", "H -4.600 -0.814 1.052", "H -3.754 0.078 3.139", "H -4.449 1.580 1.371", "H -0.934 2.999 2.132", "H -0.499 3.151 -0.226", "H 1.087 2.033 1.276", "H 0.600 -2.093 0.355", "H -0.973 -1.961 -1.492", "H -1.659 -2.899 0.625", "H -0.926 0.144 3.574", "H 0.300 -0.479 2.795", "H -1.856 0.774 -1.571", "H 2.269 -0.552 1.734", "H 1.560 -1.122 -2.924", "H 2.313 -2.872 -1.943", "H 2.819 -1.541 -1.317", "H 2.131 0.131 -0.420", "H 3.628 0.159 0.047", "H 0.797 2.767 -3.379", "H 2.242 -1.480 2.982"], "the products' complex": ["Si 1.837 -1.399 1.684", "Ge 1.887 0.374 0.065", "Si 3.836 1.773 0.208", "Si 1.469 -0.297 -2.207", "H 0.920 3.077 3.061", "O -1.315 -3.160 -0.764", "O -1.836 0.305 0.985", "P -2.707 0.051 -0.304", "O -1.794 -0.691 -1.346", "O -3.021 1.428 -0.982", "O -3.955 -0.667 0.062", "O -3.724 -3.366 0.479", "O 0.436 1.479 0.522", "O -0.924 2.884 -1.375", "H 1.875 -0.822 3.052", "H 3.018 -2.277 1.483", "H 0.596 -2.199 1.523", "H 4.041 2.244 1.601", "H 3.674 2.946 -0.689", "H 5.014 0.979 -0.224", "H 0.628 0.719 -2.884", "H 0.838 -1.634 -2.280", "H 2.794 -0.357 -2.878", "H -0.589 -3.250 -0.127", "H -2.141 -3.366 -0.252", "H -0.940 0.753 0.822", "H -1.553 -1.656 -1.113", "H -2.212 2.020 -1.188", "H -3.877 -2.392 0.394", "H -3.694 -3.535 1.433", "H 0.635 2.024 1.303", "H 1.632 2.857 2.898", "H -0.321 2.447 -0.723", "H -0.527 2.710 -2.243"]}, "run_times": ["search by a learned potential (OrbMol-v2) plus a model of solvation (34 atoms): 865 s on 32 vCPUs (AMD EPYC).", "convergence of saddles, with the descents to their ends, by B3LYP-D4 in C-PCM water, in PySCF (34 atoms): 1,373 s on 16 vCPUs (AMD EPYC).", "relaxation of the lowest candidates by B3LYP-D4 in C-PCM water, in PySCF, 2 runs (34 atoms): 891 to 1,140 s each on 16 vCPUs (AMD EPYC).", "vibrations by B3LYP-D4 in C-PCM water, in PySCF, 3 runs (34 atoms): 1,411 to 2,143 s each on 32 vCPUs (AMD EPYC, Intel Xeon).", "search by a learned potential (OrbMol-v2) plus a model of solvation, 3 runs (14 to 20 atoms): 23 to 636 s each on 16 vCPUs (AMD EPYC, Intel Xeon).", "relaxation of the lowest candidates by B3LYP-D4 in C-PCM water, in PySCF, 4 runs (2 to 15 atoms): 12 to 122 s each on 4 vCPUs (AMD EPYC).", "vibrations by B3LYP-D4 in C-PCM water, in PySCF, 3 runs (14 to 20 atoms): 105 to 343 s each on 16 vCPUs (AMD EPYC).", "relaxation of the lowest candidates by B3LYP-D4 in C-PCM water, in PySCF (20 atoms): 182 s on 8 vCPUs (AMD EPYC).", "search by a learned potential (OrbMol-v2) plus a model of solvation, 2 runs (2 to 3 atoms): 10 to 13 s each on 4 vCPUs (AMD EPYC).", "vibrations by B3LYP-D4 in C-PCM water, in PySCF, 2 runs (2 to 3 atoms): 4 to 7 s each on 4 vCPUs (AMD EPYC).", "def2-TZVPD single points in PySCF, in four functionals in SMD water, and in ωB97M-V also in C-PCM and a vacuum, 3 runs (34 atoms): 1,113 to 1,469 s each on 8 vCPUs (AMD EPYC, Intel Xeon).", "def2-TZVPD single points in PySCF, in four functionals in SMD water, and in ωB97M-V also in C-PCM and a vacuum, 5 runs (2 to 20 atoms): 5 to 464 s each on 4 vCPUs (AMD EPYC, Intel Xeon)."]}